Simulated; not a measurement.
{"formula": "PtP2O6F2", "space_group": "P-3", "property": "Seebeck coefficient against doping and temperature", "of": {"carriers": "electrons"}, "method": {"name": "Boltzmann equation at a constant relaxation time, on r²SCAN's bands with spin–orbit coupling and without rVV10", "program": "The DFT code and BoltzTraP2 26.3.1", "known_error": "In our only tests with gaps over 1 eV in r²SCAN, on three oxides and TiCoSb, whose gaps reach 2.2 eV, it fell short of all 14 measured coefficients, typically by a third."}, "notes": ["BoltzTraP2 interpolated the bands from 52 k-points that symmetry leaves distinct, and misses further points near the edges by about 1 meV.", "Each mass is that of one parabolic band with as many electrons and the same conductivity or Seebeck coefficient.", "The values without an axis are for grains of all orientations side by side.", "While one sign of carrier conducts, the coefficient depends on how the relaxation time changes with energy, and not on its length. The second set of values has scattering in proportion to the density of states, which in doped crystals missed measurements by more, nearly always falling short, and sometimes had the wrong sign.", "Doping only moves the Fermi level in the static crystal's bands, which is crude at 10²¹ per cm³. Phonon drag and polarons are left out, and whether the crystal can be so doped or so heated isn't calculated.", "The remaining notes are on the crystal's structure and ground state.", "In our tests on compounds of Rh, Ir, Pd, Pt or Au with oxygen or a halogen, the gap in r²SCAN+rVV10 was typically 30 to 50% narrower than HSE06's, which may itself be too wide."], "caution": "Some of these results are doubtful; see the notes after them.", "structure": {"cell": {"a": 4.797, "c": 6.79}, "sites": [["Pt", "1a", 0, 0, 0], ["P", "2d", "1/3", "2/3", 0.2314], ["O", "6g", 0.0373, 0.3489, 0.1751], ["F", "2d", "1/3", "2/3", 0.4581]], "relaxed_in": "r²SCAN+rVV10", "starting_structure": "a calculated one from the Alexandria database"}, "values": {"net_doping_per_cm3": [1e+18, 1e+19, 1e+20, 1e+21], "seebeck_coefficient_microvolt_per_K": {"300 K": [-834, -636, -437, -239], "600 K": [-878, -680, -481, -282], "900 K": [-892, -693, -494, -295]}, "seebeck_coefficient_with_scattering_by_density_of_states_microvolt_per_K": {"300 K": [-812, -614, -416, -225], "600 K": [-892, -693, -495, -298], "900 K": [-908, -710, -511, -312]}, "seebeck_coefficient_by_axis_microvolt_per_K": {"a": {"300 K": [-844, -646, -448, -249], "600 K": [-887, -688, -490, -290], "900 K": [-898, -699, -501, -301]}, "c": {"300 K": [-806, -608, -409, -209], "600 K": [-847, -649, -450, -250], "900 K": [-865, -667, -468, -268]}}, "conductivity_over_relaxation_time_1e18_per_ohm_m_s": {"300 K": [0.0019, 0.019, 0.19, 1.8], "600 K": [0.0012, 0.012, 0.12, 1.2], "900 K": [0.00091, 0.0091, 0.091, 0.89]}, "conductivity_over_relaxation_time_by_axis_1e18_per_ohm_m_s": {"a": {"300 K": [0.0021, 0.021, 0.21, 2.0], "600 K": [0.0014, 0.014, 0.14, 1.4], "900 K": [0.0011, 0.011, 0.11, 1.1]}, "c": {"300 K": [0.0016, 0.016, 0.16, 1.4], "600 K": [0.00077, 0.0077, 0.077, 0.72], "900 K": [0.00051, 0.0051, 0.051, 0.49]}}, "fermi_level_above_the_conduction_band_bottom_eV": {"300 K": [-0.21, -0.15, -0.09, -0.03], "600 K": [-0.46, -0.34, -0.22, -0.1], "900 K": [-0.71, -0.54, -0.36, -0.17]}, "conductivity_mass_in_electron_masses": {"300 K": [15, 15, 15, 16], "600 K": [24, 24, 24, 24], "900 K": [31, 31, 31, 32]}, "seebeck_mass_in_electron_masses": {"300 K": [14, 14, 14, 13], "600 K": [9.8, 9.8, 9.8, 9.5], "900 K": [7.3, 7.3, 7.2, 7.0]}, "highest_power_factor_over_relaxation_time_1e10_W_per_m_K2_s": {"300 K": 10, "600 K": 9.2, "900 K": 7.7}, "doping_at_that_power_factor_per_cm3": {"300 K": 1e+21, "600 K": 1e+21, "900 K": 1e+21}, "seebeck_coefficient_at_that_power_factor_microvolt_per_K": {"300 K": -239, "600 K": -282, "900 K": -295}, "gap_of_these_bands_eV": 2.93}, "ground_state": {"method": "r²SCAN+rVV10", "program": "dft", "energy_above_hull_meV_per_atom": 0, "magnetic_order": "none"}, "notes_on_the_results": {"notes": ["The electrons are so heavy that they may hop rather than move in bands, which the calculation assumes.", "The bands have a gap of 2.93 eV, against a gap of 2.97 eV without spin–orbit coupling.", "Within 0.3 eV of their bottom, the conduction bands have minima at a point near k = (0.28, −0.11, 0.4) (one valley) and at a point near k = (0.06, 0.15, 0.4) (one valley, 0.08 eV higher). Here k is in the reciprocal axes of the conventional cell. Valleys with a barrier of under 15 meV between them count as one.", "The highest power factor is sought among the dopings of 10¹⁷ to 10²¹ per cm³ that give the coefficient the carriers' own sign, and leave the Fermi level within 0.5 eV of the gap. At 300, 600 and 900 K it is still rising at one of those limits."]}, "run_times": {"this_property": ["r²SCAN single point, 2 runs (11 atoms): 8 s (81 k-points) and 12 s (294 k-points) on 4 vCPUs (AMD EPYC).", "r²SCAN single point with band energies, 3 runs (11 atoms, 81 k-points): from 9 s (bands at 30 k-points) to 15 s (bands at 90 k-points) on 4 vCPUs (AMD EPYC), summing to 35 s.", "r²SCAN+SOC single point with band energies, 2 runs (11 atoms, 81 k-points): 5 s (bands at 40 k-points) and 11 s (bands at 52 k-points) on 16 vCPUs.", "BoltzTraP2, band interpolation and Boltzmann transport (11 atoms, 5 bands, 52 irreducible k-points): 5 s on 4 vCPUs (AMD EPYC).", "BoltzTraP2, band interpolation and search for valleys (11 atoms, 5 bands, 52 irreducible k-points): 2 s on 4 vCPUs (AMD EPYC).", "Together these used 8.4 vCPU-minutes."]}}